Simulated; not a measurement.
{"formula": "HgCdTeS", "space_group": "R3m", "property": "Seebeck coefficient against doping and temperature", "of": {"carriers": "electrons"}, "method": {"name": "Boltzmann equation at a constant relaxation time, on r²SCAN's bands with spin–orbit coupling and without rVV10", "program": "The DFT code and BoltzTraP2 26.3.1", "known_error": "In our tests on six undoped semimetals at 300 K, it had the wrong sign in four, and missed the measured coefficients by 9 to 177 μV/K. In later tests with the DFT code on ScAs and WSi₂, whose bands overlap by over 1 eV, it had the right signs, and missed their small coefficients by up to 7 μV/K. In our tests on 18 doped crystals with gaps under 1 eV in r²SCAN, it missed 76 measured coefficients by 24 μV/K in the median, and nine in ten by under 100."}, "notes": ["BoltzTraP2 interpolated the bands from 173 k-points that symmetry leaves distinct, and misses further points near the edges by about 1 meV.", "Each mass is that of one parabolic band with as many electrons and the same conductivity or Seebeck coefficient. Those are of the electrons alone, and count the undoped crystal's own among them.", "The values without an axis are for grains of all orientations side by side.", "While one sign of carrier conducts, the coefficient depends on how the relaxation time changes with energy, and not on its length. The second set of values has scattering in proportion to the density of states, which in doped crystals missed measurements by more, nearly always falling short, and sometimes had the wrong sign.", "Doping only moves the Fermi level in the static crystal's bands, which is crude at 10²¹ per cm³. Phonon drag and polarons are left out, and whether the crystal can be so doped or so heated isn't calculated."], "caution": "Some of these results are doubtful; see the notes after them.", "structure": {"cell": {"a": 4.377, "c": 21.51}, "sites": [["Hg", "3a", 0, 0, 0], ["Cd", "3a", 0, 0, 0.482], ["Te", "3a", 0, 0, 0.6137], ["S", "3a", 0, 0, 0.1185]], "relaxed_in": "r²SCAN+rVV10", "starting_structure": "a calculated one from the Alexandria database"}, "values": {"net_doping_per_cm3": [1e+18, 1e+19, 1e+20, 1e+21], "seebeck_coefficient_microvolt_per_K": {"300 K": [-15, -106, -29, null], "600 K": [-13, -68, -59, null], "900 K": [-23, -50, -83, null]}, "seebeck_coefficient_with_scattering_by_density_of_states_microvolt_per_K": {"300 K": [-60, -86, -9, null], "600 K": [-86, -89, -21, null], "900 K": [-87, -86, -36, null]}, "seebeck_coefficient_by_axis_microvolt_per_K": {"a": {"300 K": [0, -97, -28, null], "600 K": [14, -46, -56, null], "900 K": [9, -20, -79, null]}, "c": {"300 K": [-88, -138, -32, null], "600 K": [-124, -142, -64, null], "900 K": [-145, -147, -92, null]}}, "conductivity_over_relaxation_time_1e18_per_ohm_m_s": {"300 K": [0.75, 1.5, 11, null], "600 K": [2.1, 2.4, 10, null], "900 K": [3.8, 4.0, 10, null]}, "conductivity_over_relaxation_time_by_axis_1e18_per_ohm_m_s": {"a": {"300 K": [0.94, 1.8, 11, null], "600 K": [2.6, 2.8, 11, null], "900 K": [4.5, 4.6, 11, null]}, "c": {"300 K": [0.37, 0.96, 10, null], "600 K": [1.2, 1.6, 9.7, null], "900 K": [2.4, 2.8, 9.5, null]}}, "undoped_seebeck_coefficient_microvolt_per_K": {"300 K": 16, "600 K": -5, "900 K": -20}, "undoped_seebeck_coefficient_with_scattering_by_density_of_states_microvolt_per_K": {"300 K": -47, "600 K": -85, "900 K": -87}, "undoped_seebeck_coefficient_by_axis_microvolt_per_K": {"a": {"300 K": 30, "600 K": 22, "900 K": 13}, "c": {"300 K": -59, "600 K": -121, "900 K": -145}}, "undoped_conductivity_over_relaxation_time_1e18_per_ohm_m_s": {"300 K": 0.74, "600 K": 2.1, "900 K": 3.8}, "undoped_conductivity_over_relaxation_time_by_axis_1e18_per_ohm_m_s": {"a": {"300 K": 0.94, "600 K": 2.6, "900 K": 4.5}, "c": {"300 K": 0.34, "600 K": 1.2, "900 K": 2.3}}, "undoped_carriers_of_each_sign_per_cm3": {"300 K": 2.6e+18, "600 K": 9.7e+18, "900 K": 2e+19}, "fermi_level_above_the_conduction_band_bottom_eV": {"300 K": [0.0, 0.05, 0.31, null], "600 K": [0.02, 0.06, 0.31, null], "900 K": [0.05, 0.07, 0.29, null]}, "conductivity_mass_in_electron_masses": {"300 K": [0.2, 0.2, 0.27, null], "600 K": [0.21, 0.22, 0.27, null], "900 K": [0.24, 0.24, 0.28, null]}, "seebeck_mass_in_electron_masses": {"300 K": [0.24, 0.22, 0.21, null], "600 K": [0.21, 0.21, 0.22, null], "900 K": [0.21, 0.21, 0.22, null]}, "highest_power_factor_over_relaxation_time_1e10_W_per_m_K2_s": {"300 K": 1.8, "600 K": 4.0, "900 K": 7.1}, "doping_at_that_power_factor_per_cm3": {"300 K": 1e+19, "600 K": 5e+19, "900 K": 1e+20}, "seebeck_coefficient_at_that_power_factor_microvolt_per_K": {"300 K": -93, "600 K": -83, "900 K": -81}, "with_a_coefficient_of_at_least_100_microvolt_per_K": {"highest_power_factor_over_relaxation_time_1e10_W_per_m_K2_s": {"300 K": 1.8}, "doping_at_that_power_factor_per_cm3": {"300 K": 1e+19}, "seebeck_coefficient_at_that_power_factor_microvolt_per_K": {"300 K": -100}}, "gap_of_these_bands_eV": 0.0}, "ground_state": {"method": "r²SCAN+rVV10", "program": "dft", "energy_above_hull_meV_per_atom": 85, "magnetic_order": "none"}, "notes_on_the_results": {"notes": ["The undoped crystal's own electrons and holes change the coefficient by 10 μV/K or more up to 10¹⁹ per cm³ at 300 K, up to 10¹⁹ at 600 K and up to 10¹⁹ at 900 K, and the second set's often at heavier doping and lower temperature too. Those values hang on the gap, and on giving electrons and holes the same relaxation time. r²SCAN can close a real gap. HSE06 gives these bands a gap of 0.04 eV.", "The bands have next to no gap or overlap, against a gap or overlap of under 0.05 eV without spin–orbit coupling. A narrow gap or an overlap can change much with the method, and these results with it.", "Within 0.3 eV of their bottom, the conduction bands have minima at Γ (one valley).", "If the real crystal has a gap, even HSE06 may leave it too narrow or closed, since the structure was relaxed without one, which can move the bonds that set it.", "The undoped values hang on the gap, and the coefficient above all on the assumption that electrons and holes have the same relaxation time. At 300 K the two sets disagree even in its sign, so the bands alone don't settle it.", "A null Seebeck coefficient at one doping is where the Fermi level would lie over 0.5 eV beyond the gap, which wasn't calculated.", "The highest power factor is sought among the dopings of 10¹⁷ to 10²¹ per cm³ that give the coefficient the carriers' own sign, and leave the Fermi level within 0.5 eV of the gap. At 300, 600 and 900 K its coefficient is under 100 μV/K in size, so the carriers' own conduction of heat would leave a poor thermoelectric.", "The remaining notes are on the crystal's structure and ground state.", "The ground state's bands, in r²SCAN+rVV10, touch or overlap only slightly, and that functional can close a real gap."]}, "run_times": {"this_property": ["r²SCAN single point, 2 runs (4 atoms): 4 s (108 k-points) and 26 s (2,048 k-points) on 4 vCPUs.", "r²SCAN single point with band energies, 3 runs (4 atoms, 392 k-points): from 9 s (bands at 3 k-points) to 36 s (bands at 663 k-points) on 4 vCPUs (AMD EPYC), summing to 62 s.", "r²SCAN+SOC single point with band energies, 4 runs (4 atoms, 500 k-points): from 12 s (bands at 25 k-points) to 17 s (bands at 56 k-points) on 16 vCPUs (AMD EPYC), summing to 61 s.", "BoltzTraP2, band interpolation and Boltzmann transport (4 atoms, 8 bands, 173 irreducible k-points): 16 s on 4 vCPUs (AMD EPYC).", "BoltzTraP2, band interpolation and search for valleys (4 atoms, 8 bands, 173 irreducible k-points): 13 s on 4 vCPUs (AMD EPYC).", "Together these used 24 vCPU-minutes."]}}